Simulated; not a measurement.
{"formula": "Nb4CrSi3", "space_group": "I4/mcm", "property": "magnetic ground state among collinear orders", "method": {"name": "r²SCAN", "program": "dft", "known_error": "On metals of V to Ni other than oxides and halides in our tests, it told rightly whether a magnet has a net moment or is an antiferromagnet in 82 of 96, made strong magnets' net moments 14% too large on average, and gave moments to 13 of 22 that have no magnetic order."}, "notes": ["The moments are spins alone, and a site's is that within a sphere whose radius is about 0.4 of its atom's shortest bond.", "r²SCAN puts the magnetic metals Cr, Fe and Co too low in energy beside many of their compounds, so one that has been made can seem unstable, most of all where that element is among its competing phases.", "r²SCAN can give a metal moments that are too large, or that the real one lacks, and can choose the wrong order."], "caution": "Some of these results are doubtful; see the notes after them.", "values": {"magnetic_order": "antiferromagnetic", "kind_of_order_is_decided_in_this_method": true, "net_moment_μB_per_formula_unit": 0.0, "site_moments_μB": {"Cr": [2.49, -2.49]}, "list_of_orders": [{"order": "the ground state's order (spins opposed in all of the Cr–Cr pairs at 2.45 Å and none at 7.00 Å)", "energy_meV_per_magnetic_atom": -234}, {"order": "spins opposed in all of the Cr–Cr pairs at 2.45 Å and half at 7.00 Å", "energy_meV_per_magnetic_atom": -217}, {"order": "spins opposed in all of the Cr–Cr pairs at 2.45 Å and all at 7.00 Å", "energy_meV_per_magnetic_atom": -214}, {"order": "spins opposed in half of the Cr–Cr pairs at 2.45 Å and half at 7.00 Å (1.6 μB on Cr)", "energy_meV_per_magnetic_atom": -37}, {"order": "parallel spins (0.2 μB on Cr)", "energy_meV_per_magnetic_atom": 0}]}, "structure": {"cell": {"a": 9.96, "c": 4.938}, "sites": [["Nb", "16k", 0.0808, 0.2186, 0], ["Cr", "4b", 0, 0.5, 0.25], ["Si", "4a", 0, 0, 0.25], ["Si", "8h", 0.1566, 0.6566, 0]], "relaxed_in": "r²SCAN", "starting_structure": "a calculated one from the Materials Project"}, "ground_state": {"method": "r²SCAN", "program": "dft", "energy_above_hull_meV_per_atom": 2}, "notes_on_the_results": {"notes": ["By their coarse meshes of k-points, the list's energies can be several meV off.", "Spins are opposed in all of the Cr–Cr pairs at 2.47 Å. The spins form alternating (001) layers, 2.5 Å apart.", "This is the lowest state found from 14 collinear starts. The list's distances and energies, per Cr, are from rougher runs with fewer k-points, on the structure relaxed from parallel spins. With the two compared states relaxed and with the full k-points, this state lies 288 meV per Cr below the state without moments. The list leaves out further states, from −1.3 up."]}}